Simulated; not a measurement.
{"formula": "BaRh2GaP", "space_group": "I4mm", "property": "plasma frequency and Fermi velocity", "method": {"name": "r²SCAN", "program": "The DFT code and BoltzTraP2 26.3.1", "known_error": "In our tests on 28 metals, its plasma frequencies missed the measured ones by 13% in the median and were mostly too high, most of all in the magnets Fe and FeSn, at 1.7 and 2.6 times the measured."}, "notes": ["BoltzTraP2 interpolated the bands from 525 irreducible k-points. The sums over the Fermi surface are at 300 K, without spin–orbit coupling. The plasma frequency is Drude's, unscreened. All electrons are taken to have one mean free path λ, which isn't calculated. Correlations that make electrons heavier are left out."], "values": {"plasma_frequency_eV": 3.0, "rms_fermi_velocity_1e5_m_per_s": 5.79, "resistivity_times_mean_free_path_1e-16_ohm_m2": 32.6, "lowest_plasma_frequency_eV": 2.58, "highest_plasma_frequency_eV": 3.7, "resistivity_times_mean_free_path_along_best_axis_1e-16_ohm_m2": 24.5, "resistivity_times_mean_free_path_along_worst_axis_1e-16_ohm_m2": 39.0}, "structure": {"cell": {"a": 4.093, "c": 12.366}, "sites": [["Ba", "2a", 0, 0, 0], ["Rh", "4b", 0, 0.5, 0.2313], ["Ga", "2a", 0, 0, 0.3424], ["P", "2a", 0, 0, 0.6454]], "relaxed_in": "r²SCAN", "starting_structure": "a calculated one from the Open Quantum Materials Database"}, "ground_state": {"method": "r²SCAN", "program": "dft", "energy_above_hull_meV_per_atom": 0, "magnetic_order": "none"}, "notes_on_the_results": {"notes": ["The plasma frequency is 2.58 eV in the ab plane and 3.70 along c, with a root mean square of 3.00. On their own k-mesh, these sums have 0.21 states per eV and atom at the Fermi level.", "The resistivity times λ is 39.0 × 10⁻¹⁶ Ω m² in the ab plane and 24.5 along c, with a harmonic mean of 32.6."]}, "run_times": {"this_property": ["r²SCAN single point with band energies, 4 runs (5 atoms, 400 k-points): from 15 s (bands at 87 k-points) to 33 s (bands at 320 k-points) on 4 vCPUs (AMD EPYC), summing to 1.7 min.", "r²SCAN single point with band energies (5 atoms, 400 k-points, bands at 525 k-points): 10 s on 16 vCPUs (AMD EPYC).", "BoltzTraP2, band interpolation and Boltzmann transport, 3 runs (5 atoms, 5 bands): from 5 s (87 irreducible k-points) to 8 s (525 irreducible k-points) on 4 vCPUs (AMD EPYC), summing to 19 s.", "Together these used 11 vCPU-minutes."]}}